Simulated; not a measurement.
{"formula": "AgGaGeS4", "space_group": "P1", "property": "effective masses", "method": {"name": "r²SCAN without spin–orbit coupling or phonons, as the bare bands' conductivity masses, averaged over each edge's carriers at 300 K", "program": "The DFT code and BoltzTraP2 26.3.1", "known_error": "We have no test on bands as narrow as its holes', whose masses depend strongly on the functional, and whose real carriers often hop as small polarons, while in our tests the electrons' masses of 12 semiconductors were 8% off HSE06's."}, "notes": ["A carrier's mass is the harmonic mean over directions.", "The distance to the next band is the least at one k-point, among the states within 0.1 eV of the edge.", "A density-of-states mass gives the effective density of states at 300 K, and can lie under the conductivity mass where a band isn't parabolic.", "The remaining notes are on the crystal's structure and ground state.", "r²SCAN puts Cu's and Ag's filled d levels too high, so such a compound's gap is typically 0.6 to 1.1 eV too narrow, and can close."], "caution": "The crystal's structure or ground state is in some doubt; see the notes after the results.", "structure": {"cell": {"a": 6.899, "b": 6.911, "c": 11.953, "alpha": 75.66, "beta": 82.72, "gamma": 61.04}, "sites": [["Ag", "1a", 0, 0, 0], ["Ag", "1a", 0.1475, 0.41, 0.5028], ["Ag", "1a", 0.4843, 0.6669, 0.6721], ["Ga", "1a", 0.0624, 0.5314, 0.815], ["Ga", "1a", 0.3152, 0.2921, 0.0853], ["Ga", "1a", 0.8299, 0.0218, 0.5853], ["Ge", "1a", 0.0685, 0.0313, 0.3056], ["Ge", "1a", 0.5555, 1.0084, 0.8563], ["Ge", "1a", 0.5685, 0.9964, 0.3509], ["S", "1a", 0.0012, 0.2461, 0.1299], ["S", "1a", 0.1302, 0.6721, 0.6268], ["S", "1a", 0.1995, 0.1545, 0.8178], ["S", "1a", 0.2187, 0.6043, 0.9428], ["S", "1a", 0.4198, 0.3404, 0.2461], ["S", "1a", 0.4258, 0.7774, 0.3336], ["S", "1a", 0.5178, 0.0176, 0.537], ["S", "1a", 0.6221, 0.9882, 0.0358], ["S", "1a", 0.6923, 0.6507, 0.8415], ["S", "1a", 0.72, 0.1944, 0.7369], ["S", "1a", 0.9111, 0.251, 0.4355], ["S", "1a", 0.9321, 0.788, 0.3175]], "relaxed_in": "r²SCAN", "starting_structure": "a calculated one from the Materials Project"}, "values": {"electron_mass_mₑ": 0.51, "electron_masses_by_direction_mₑ": {"at 5° from a": 0.36, "at 24° from the normal to the ac plane": 0.58, "at 11° from the normal to the ab plane": 0.71}, "electron_density_of_states_mass_mₑ": 0.44, "effective_density_of_conduction_states_at_300_K_per_cm3": 7.4e+18, "conduction_bottom_at": "Γ", "distance_to_the_next_conduction_band_eV": 0.07, "hole_mass_mₑ": 4.2, "hole_masses_by_direction_mₑ": {"at 3° from [110]": 1.7, "at 12° from [1−10]": 12, "at 12° from the normal to the ab plane": 26}, "hole_density_of_states_mass_mₑ": 7.2, "effective_density_of_valence_states_at_300_K_per_cm3": 4.9e+20, "valence_top_at": "Γ", "distance_to_the_next_valence_band_eV": 0.17}, "ground_state": {"method": "r²SCAN", "program": "dft", "energy_above_hull_meV_per_atom": 14, "magnetic_order": "none"}, "notes_on_the_results": {"notes": ["The remaining notes are on the crystal's structure and ground state.", "Another structure of this formula, one from Alexandria in space group I-4, lies 14 meV per atom below the crystal."]}, "run_times": {"this_property": ["r²SCAN single point with band energies, 5 runs (21 atoms, 24 k-points): from 24 s (bands at 62 k-points) to 66 s (bands at 320 k-points) on 16 vCPUs (AMD EPYC), summing to 4.2 min.", "r²SCAN single point with band energies (21 atoms, 24 k-points, bands at 1 k-point): 25 s on 4 vCPUs (AMD EPYC).", "BoltzTraP2, band interpolation and Boltzmann transport (21 atoms, 5 bands, 597 irreducible k-points): 7 s on 4 vCPUs (Intel Xeon).", "Together these used 69 vCPU-minutes."]}}